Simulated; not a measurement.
{"formula": "Na3BiO4", "space_group": "P2/c", "property": "elastic stiffness", "method": {"name": "r²SCAN, from the stresses under strains of about 1% with the atoms relaxed, at 0 K", "program": "dft", "known_error": "In our tests of r²SCAN on semiconductors and insulators without moments, the bulk modulus was typically 6% from the measured one (167 crystals), and the shear modulus 4%, mostly too high (57)."}, "notes": ["The constants are the independent ones, in Voigt's notation, with x along a and y in the plane of a and b.", "The first three moduli are a polycrystal's, as Hill's means of Reuss's and Voigt's bounds, and they give the sound speeds and the Debye temperature. The hydrostatic bulk modulus is a single crystal's, in the limit of zero pressure. The minimum conductivity is Cahill's estimate of what vibrations alone would carry in the same solid fully disordered, at high temperature, and isn't the crystal's.", "An elastically stable crystal can still have unstable vibrations.", "The values leave out spin–orbit coupling.", "The remaining notes are on the crystal's structure and ground state.", "The gap in r²SCAN is typically 20 to 30% too narrow, by our tests."], "caution": "The crystal's structure or ground state is in some doubt; see the notes after the results.", "values": {"bulk_modulus_GPa": 68.7, "shear_modulus_GPa": 45.1, "young_modulus_GPa": 111, "poisson_ratio": 0.23, "elastically_stable": true, "elastic_constants_GPa": {"C11": 117, "C12": 32.1, "C13": 36.2, "C22": 134, "C23": 41.7, "C33": 152, "C44": 48.2, "C55": 47.3, "C66": 37.7, "C15": 8.8, "C25": -9.1, "C35": -3.3, "C46": -9.3}, "density_g_per_cm3": 5.48, "hydrostatic_bulk_modulus_GPa": 68.1, "bulk_modulus_bounds_GPa": [68.1, 69.2], "shear_modulus_bounds_GPa": [44.0, 46.2], "universal_anisotropy_index": 0.27, "bulk_over_shear_modulus": 1.52, "young_moduli_along_x_y_z_GPa": [102, 116, 133], "linear_compressibilities_along_x_y_z_per_TPa": [6.04, 4.84, 3.81], "longitudinal_sound_speed_km_per_s": 4.85, "transverse_sound_speed_km_per_s": 2.87, "mean_sound_speed_km_per_s": 3.18, "debye_temperature_K": 403, "minimum_lattice_thermal_conductivity_W_per_m_K": 1.1}, "structure": {"cell": {"a": 5.839, "b": 6.676, "c": 5.652, "beta": 109.81}, "sites": [["Na", "2e", 0, 0.1023, 0.25], ["Na", "2e", 0, 0.6292, 0.25], ["Na", "2f", 0.5, 0.8816, 0.25], ["Bi", "2f", 0.5, 0.363, 0.25], ["O", "4g", 0.2646, 0.1538, 0.0315], ["O", "4g", 0.2913, 0.3989, 0.5012]], "relaxed_in": "r²SCAN", "starting_structure": "a measured one from the Crystallography Open Database"}, "ground_state": {"method": "r²SCAN", "program": "dft", "energy_above_hull_meV_per_atom": 0, "magnetic_order": "none"}, "notes_on_the_results": {"notes": ["The remaining notes are on the crystal's structure and ground state.", "Learned potentials relaxed some other structures of this formula and put them higher, and DFT didn't calculate them, so one may still be lower."]}, "run_times": {"this_property": ["r²SCAN relaxation in a fixed cell for the elastic constants, 9 runs (16 atoms, 90 k-points): from 7 s (1 step) to 22 s (5 steps) on 16 vCPUs (AMD EPYC), summing to 2.4 min."]}}